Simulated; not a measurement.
{"property": "energy of a planar fault", "host": "AlN", "host_structure": "wurtzite", "fault": "I2 stacking fault on (0 0 0 1)", "condition": "2×10²⁰ free holes per cm³", "series": ["The I2 stacking fault on (0 0 0 1) in wurtzite AlN, by free carriers"], "definition": "The energy is the excess over the perfect crystal, for each unit of the fault's area. The carriers have a uniform background of opposite charge in place of dopants, in the neutral crystal's lattice. The smearing weakens their binding, and a deep level can draw only on the carriers of this short cell.", "method": "r²SCAN, with plane waves and PAW, in a periodic cell of 40 atoms with no vacuum, and one fault in its 50 Å. The stacking defines the structure, so none was searched for. The atoms and the cell relaxed along the normal, keeping the threefold symmetry. The plane waves faded out smoothly about a cutoff of 510 eV, with Gaussian smearing of 0.1 eV, and energies are taken to zero width. It was relaxed on 16×16×1 (generalised) k-points, and its energy is on 33×33×3 (generalised). The DFT code's search for lower electronic states ran on each final structure, on the coarser mesh, and included magnetic ones. HSE06, PBEsol and LDA repeated it as single points on r²SCAN's structures, at 480, 480 and 480 eV. The structures were scaled by 1.002 for PBEsol and 0.994 for LDA, which brings the pure host to that functional's own volume. HSE06 took the coarser mesh, and its energies add r²SCAN's change from that to the finer one. There is no spin–orbit coupling, and no vibration or temperature. Neighbours are listed out to 2.30 Å, or to 1.22 times the nearest one's distance if that is more.", "known_errors": "Against measured intrinsic, I2 and single Shockley faults in 20 semiconductors, the median error was 10% (6 mJ/m²) in r²SCAN, 11% in HSE06, 18% in PBEsol and 29% in LDA. r²SCAN missed by a factor of 1.7 to 4.6 in ZnO, where it was low, and in GaN, InN, BeO, ZnS and ZnSe, where it was high. Other stackings' energies weren't checked. Cells half as long again moved 14 faults' energies by 1.2 mJ/m² (0.5%) on average, and at most by 9 (2.5%). The effect of strain or of carriers hasn't been checked against measurements.", "fault_energy_mJ_per_m2": {"r2SCAN": 209, "HSE06": 229, "PBEsol": 192, "LDA": 198}, "agreement": "The methods agree on the sign. They span 37, or 18% of their mean size.", "at_the_fault_r2SCAN": {"energy_for_each_cell_of_the_plane_meV": 108.9, "area_of_that_cell_ang2": 8.36, "on_the_coarser_mesh_mJ_per_m2": 208, "expansion_along_the_normal_ang": 0.07, "layers_by_cubic_or_hexagonal_stacking": "hhhhhhhhhcchhhhhhhhh", "nearest_inequivalent_atoms": [{"element": "N", "height_ang": -5.31, "stacking": "hexagonal", "neighbours_ang": "3 Al at 1.890, 1 Al at 1.898", "bader_charge_e": -2.49}, {"element": "Al", "height_ang": -4.71, "stacking": "hexagonal", "neighbours_ang": "3 N at 1.890, 1 N at 1.897", "bader_charge_e": 2.5}, {"element": "N", "height_ang": -2.81, "stacking": "hexagonal", "neighbours_ang": "3 Al at 1.891, 1 Al at 1.897", "bader_charge_e": -2.49}, {"element": "Al", "height_ang": -2.22, "stacking": "cubic", "neighbours_ang": "3 N at 1.891, 1 N at 1.908", "bader_charge_e": 2.5}, {"element": "N", "height_ang": -0.31, "stacking": "cubic", "neighbours_ang": "3 Al at 1.895, 1 Al at 1.908", "bader_charge_e": -2.49}, {"element": "Al", "height_ang": 0.3, "stacking": "cubic", "neighbours_ang": "3 N at 1.895, 1 N at 1.907", "bader_charge_e": 2.49}, {"element": "N", "height_ang": 2.21, "stacking": "cubic", "neighbours_ang": "3 Al at 1.894, 1 Al at 1.907", "bader_charge_e": -2.49}, {"element": "Al", "height_ang": 2.82, "stacking": "hexagonal", "neighbours_ang": "4 N at 1.894", "bader_charge_e": 2.5}, {"element": "N", "height_ang": 4.71, "stacking": "hexagonal", "neighbours_ang": "3 Al at 1.890, 1 Al at 1.896", "bader_charge_e": -2.5}, {"element": "Al", "height_ang": 5.31, "stacking": "hexagonal", "neighbours_ang": "3 N at 1.890, 1 N at 1.897", "bader_charge_e": 2.5}]}, "perfect_crystal_r2SCAN": {"space_group": "P6_3mc (186)", "unstrained_cell_to_which_the_indices_refer": {"a_ang": 3.107, "b_ang": 3.107, "c_ang": 4.979, "alpha": 90.0, "beta": 90.0, "gamma": 120.0}, "bulk_modulus_at_fixed_shape_and_sites_GPa": 211, "unstrained_gap_eV": 4.91, "atoms": [{"element": "N", "neighbours_ang": "3 Al at 1.888, 1 Al at 1.901", "bader_charge_e": -2.5}, {"element": "Al", "neighbours_ang": "3 N at 1.888, 1 N at 1.901", "bader_charge_e": 2.5}]}, "structure_r2SCAN": {"space_group": "R3m (160)", "cell_ang": [[3.107, 0.0, 0.0], [1.554, 2.691, 0.0], [-1.554, -0.897, 49.86]], "atoms_ang": ["Al 0.000 0.000 -0.034", "N 0.000 0.000 1.867", "Al 1.554 0.897 2.455", "N 1.554 0.897 4.357", "Al 0.000 0.000 4.945", "N 0.000 0.000 6.846", "Al 1.554 0.897 7.434", "N 1.554 0.897 9.335", "Al 0.000 0.000 9.924", "N 0.000 0.000 11.825", "Al 1.554 0.897 12.414", "N 1.554 0.897 14.314", "Al 0.000 0.000 14.905", "N 0.000 0.000 16.804", "Al 1.554 0.897 17.396", "N 1.554 0.897 19.294", "Al 0.000 0.000 19.889", "N 0.000 0.000 21.786", "Al 1.554 0.897 22.383", "N 1.554 0.897 24.290", "Al 3.107 1.794 24.900", "N 3.107 1.794 26.807", "Al 0.000 0.000 27.415", "N 0.000 0.000 29.311", "Al 3.107 1.794 29.906", "N 3.107 1.794 31.803", "Al 0.000 0.000 32.398", "N 0.000 0.000 34.296", "Al 3.107 1.794 34.888", "N 3.107 1.794 36.787", "Al 0.000 0.000 37.378", "N 0.000 0.000 39.278", "Al 3.107 1.794 39.868", "N 3.107 1.794 41.769", "Al 0.000 0.000 42.358", "N 0.000 0.000 44.259", "Al 3.107 1.794 44.847", "N 3.107 1.794 46.748", "Al 0.000 0.000 47.337", "N 0.000 0.000 49.238"]}, "run_times": ["r²SCAN relaxation of the perfect crystal, in the DFT code (4 atoms): 10 s on 8 vCPUs (AMD EPYC).", "r²SCAN relaxation of a fault, with single points of it and of the perfect crystal, in the DFT code, in which at least one calculation stopped for want of memory (40 atoms): 414 s on 16 vCPUs (AMD EPYC).", "HSE06 single points on r²SCAN's structures, in the DFT code (40 atoms): 846 s on 16 vCPUs (Intel Xeon 6975P-C).", "PBEsol search for the perfect crystal's volume, in the DFT code (4 atoms): 4 s on 8 vCPUs (AMD EPYC).", "PBEsol single points on r²SCAN's structures, in the DFT code (40 atoms): 222 s on 32 vCPUs (AMD EPYC 9755).", "LDA search for the perfect crystal's volume, in the DFT code (4 atoms): 4 s on 8 vCPUs (AMD EPYC).", "LDA single points on r²SCAN's structures, in the DFT code (40 atoms): 209 s on 32 vCPUs (AMD EPYC 9755)."]}